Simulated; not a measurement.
{"title": "A matched pair for the selective deposition of Co: CoCp₂, with AcOH as the inhibitor, on Co(0001) and on SiO₂", "precursor": "CoCp₂ [bis(cyclopentadienyl)cobalt]", "inhibitor": "AcOH [acetic acid]", "co-reactant": "H₂ [hydrogen]", "series": ["Selective deposition: each precursor, after AcOH [acetic acid], on two surfaces. The first is bare Co(0001), and the second is amorphous SiO₂ with 4.1 OH per nm²", "Selective deposition: CoCp₂ [bis(cyclopentadienyl)cobalt], after each inhibitor, on two surfaces. The first is bare Co(0001), and the second is amorphous SiO₂ with 4.1 OH per nm²"], "method": "Plane-wave PAW DFT, on periodic slabs. Learned potentials quenched any glass and proposed the poses and paths, and r²SCAN+rVV10 refined the lowest, so it gives the structures, bond lengths and charges. The other functionals' energies are single points on those structures, with hybrids only where the slab has a gap. A lower pose or path may exist, and only a few sorts of first reaction were searched. On a layer those were up to three sorts at what is left of the surface, and one attack on the inhibitor.", "known_errors": "Such calculations failed our test of whether they predict a measured selectivity. A kinetic rule, which we fixed beforehand, turned their energies into a call of growth on one surface, on the other, or with no selectivity. It was right for 22 of 50 published cases (44%), where always saying “no selectivity” is right for 25. Of the 25 selective cases it got 6 and had 3 backwards, and it called 9 of the other 25 selective. Where all the functionals agreed it was right for 19 of 38. On 24 further cases it got 11, as does that same guess. This tests the slabs, the energies and that rule together, and says nothing of any one energy's accuracy. The simpler comparisons of rates that are given here weren't tested themselves, and neither they nor the methods' agreement should be read as a forecast of whether or where a film grows. Each surface is one small, ideal patch, which is taken to stay as it is. A rate is that of the most reactive site that was found, however scarce, so a face with few such sites can seem as reactive as one with many. Steps, grain boundaries, dirt, later reactions, the precursor's decomposition in the gas and the growth of nuclei are left out, so a ratio of first steps' rates isn't a film's selectivity. This method's transition states missed our check against measurements: r²SCAN+rVV10 put 18 of 19, mostly of small molecules on silicon and metals, lower against the gas than experiments do, and was off by 0.38 eV on average (76% of their mean size, or 3.7 decades in a rate at 250 °C), and rev-vdW-DF2 by 0.30 eV (59%). A second check judged r²SCAN+rVV10's mean errors by pass marks that we fixed beforehand. Its measurements are mostly of small molecules, and its desorptions mostly of weakly bound ones, near 200 K. The 55 free-energy barriers to desorption from metals were 22% off, mostly too high, which passes, but is no better than guessing one value for all (rev-vdW-DF2 was 30% off, mostly too low, and misses). Without Au and Ag r²SCAN+rVV10's error is 32%, which would miss. The 31 on bare oxides and graphite were 18% off, which passes (rev-vdW-DF2 was 29% off, and misses). The 20 prefactors of desorption were 1.5 decades off, mostly too high, which only just passes, but is no better than guessing one value for all. The 16 free-energy barriers to a first reaction on metals were 26% off, mostly too low, which misses (rev-vdW-DF2 was 26% off, mostly too low, and misses). The 14 free-energy barriers to a layer's decomposition on metals were 51% off, mostly too high, which misses, and is no better than guessing one value for all (rev-vdW-DF2 was 50% off, and misses). The worst was four times too high, in a perfect layer that left its fragments no free site, and 3 more layers gave no value. The 10 chances that a precursor reacts at a collision were 4.2 decades off, too high in 8, which misses, and is no better than guessing one value for all (rev-vdW-DF2 was 4.0 decades off, too high in 8, and misses). About half of those references are our estimates from the dose that saturates a face, whereas the calculation is for its best site. The 12 chances that H₂ or CH₄ reacts at a collision with a metal were 1.6 decades off, too high in 12, which passes (rev-vdW-DF2 was 1.0 decades off, too high in 10, and passes). The 43 full layers' densities were 27% off, which misses. On metals the outcome was right for 42 of 43 molecules that react on heating, and 18 of 27 that leave whole, which misses. Another 5 of its slowest cases hadn't ended. No rate was checked for a precursor of Mo, Ru or Hf, on a native oxide, or for any precursor on a layer. The SiO₂ slab isn't in its lowest form. The values here count from the slab as it was prepared, unless they say otherwise.", "definitions": "Energies are electronic ones, in eV, with no zero-point term. A binding energy, a top and a reaction energy count from the surface and the molecule apart, and are negative where they lie lower. A reaction's top is its highest saddle, or what stands in for one, and its products may lie higher still. Its barrier is that top above the whole molecule's bound state, as it's given. No barrier was searched between that state and the gas or a path's start, so the desorption barrier is taken as the binding's size. A reaction's values are those of the site where its path was followed, and its product may lie lower at another. A table of the fastest reaction's rates takes each method's own fastest at each temperature. But on a layer each reaction's way in from the gas was followed too, and gives the top where it's the harder step. A layer's loss counts from the intact layer, with any co-reactant apart. It's that of one of the better-held molecules, so a weaker one may go sooner, and the last ones later. A method that has no value for it is given r²SCAN+rVV10's in the fates. Those and the uptakes are a freshly dosed layer's, before any co-reactant. A star marks what is bound to the surface, and ·H a molecule or ligand that has taken up a hydrogen.", "rates": {"about": "Rates are by transition-state theory, from each named method's energies on r²SCAN+rVV10's structures, with a value for each temperature. The spread is the range of the methods' logarithms. rev-vdW-DF2 and optB88-vdW are close kin, so their agreement shows little. Gases are ideal, with their translation, rigid rotation, symmetry number and spin. Calculated vibrations are r²SCAN+rVV10's harmonic ones, of the whole molecule and of the surface's light atoms that it engages. A small imaginary one counts as real, and any under 50 cm⁻¹ is raised to that. Estimated vibrations come from a rule of ours, which turns a gas's rigid motions into soft vibrations and is fitted to calculated ones, so their prefactors are only typical ones. On 919 calculated states, most of them outside that fit, it misses the free energy's thermal part by 12% on average (about 13-fold in a rate at 280 °C), and by far more with bulky ligands, so it's shifted to match a like calculated state where there is one. For a bulky precursor that is bonded or reacting on an insulator's layer, that shift instead comes from fits of ours to how tightly its structure is held, made on about 4,000 calculated states. With each face left out in turn, they miss those states' thermal part by 5% on average (about threefold in a rate at 250 °C). They're less sure in the most crowded states, and at a top that is no saddle. On a conductor's layer the same fits are used, and are less sure, since they were made on insulators. They're corrected there by half of their mean miss on the clean face, for that precursor or else for others. Every site is taken to cover 0.2 nm², to match the calculated one, to ignore its neighbours and to trap each molecule that strikes it while it's empty. Desorption follows from that by detailed balance. “At once” marks a constant over kT/h, about 10¹³ s⁻¹, where this theory fails and no spread is given. A reaction's rate is how fast an unreacted site is converted for good, if that were its only reaction. A product can fall back until its by-product leaves, or until a further step uses it up, which is assumed to take a second. Only the time that a site spends unreacted is counted, so a rate can exceed that step's. A layer's group that leaves as a molecule counts as lost only once it's in the gas. An H atom that splits off an arriving molecule on a metal is assumed not to return. The rate includes the wait for a molecule, so it can't exceed the collisions, and methods that all reach that limit may still differ on the barrier. Tunnelling, other conformers and a weakly bound molecule's free gliding are left out, so the spread isn't the whole error. These are single steps on an ideal face, and not rates of growth.", "celsius": [150, 250, 350], "pressures_Pa": {"precursor": 10, "inhibitor": 100, "co-reactant": 100}}, "surfaces": {"Co(0001)": {"is": "bare Co(0001)", "work_function_eV": {"r²SCAN+rVV10": 5.11}}, "SiO₂": {"is": "amorphous SiO₂ with 4.1 OH per nm²", "note": "This is one patch of 1.5 nm² of one glass, whose sites differ from each other and from other patches'. It has strained small rings, and hollows about 5 Å deep.", "slab's_band_edges_from_the_vacuum_eV": {"r²SCAN+rVV10": {"highest_filled": -8.15, "lowest_empty": -1.93}, "HSE06-D3(BJ)": {"highest_filled": -9.09, "lowest_empty": -1.75}}}}, "precursor_on_the_clean_surfaces": {"Co(0001)": {"cell": "0.84 nm², 64 atoms before the gas, 3×3 k-points and 510 eV", "doubts": ["Some of these results are doubtful; see the notes after them."], "whole_molecule": {"shortest_distances_Å": {"its Co to the face's Co": 2.2, "its C to the face's Co": 2.12}, "its_most_stretched_bond": "Co–C, by 62%", "bader_charge_of_the_bound_molecule_e": -0.74, "binding_energy_eV": {"r²SCAN+rVV10": -1.87, "rev-vdW-DF2": -1.42, "optB88-vdW": -1.39, "spread": "0.48 eV (26%)"}, "vibrations": "calculated", "desorption": {"log10_prefactor_per_second_at_250_C": 18.2, "log10_rate_constant_per_second": {"r²SCAN+rVV10": [-4.5, -0.1, 2.8], "rev-vdW-DF2": [0.9, 4.2, 6.4], "optB88-vdW": [1.3, 4.5, 6.7], "spread": [5.8, 4.6, 3.9]}}}, "fastest_reaction_by_r²SCAN+rVV10_at_250_C": {"equation": "CoCp₂ → Co(C₅H₅)* + C₅H₅*", "doubts": ["Some of these results are doubtful; see the notes after them."], "sort": "scission of its Co–C₅H₅ bond", "lengths_at_its_top_Å": {"Co–C, parting": 2.1}, "bader_charge_of_the_gas's_atoms_at_its_end_e": -0.61, "barrier_eV": {"r²SCAN+rVV10": 0.69, "rev-vdW-DF2": 0.56, "optB88-vdW": 0.55, "spread": "0.14 eV (20%)"}, "vibrations": "calculated and estimated", "notes_on_the_results": {"doubts": ["A constrained structure stands in for its transition state, so its rate is rough.", "On its path the molecule comes near its periodic image, so the values include that contact."]}}, "other_reactions": [{"equation": "CoCp₂ → C₁₀H₉Co* + H*, by C–H scission"}], "notes_on_the_results": {"doubts": ["The bound molecule comes within 2.1 Å of its periodic image, so its energy includes that contact.", "The bound molecule has a bond far longer than in the gas (Co–C, by 62%), so it's only loosely called whole. Its binding, and the barriers that count from it, are those of a molecule that has already opened or partly come apart."]}}}, "inhibitor_on_the_clean_surfaces": {"Co(0001)": {"cell": "0.84 nm², 64 atoms before the gas, 3×3 k-points and 540 eV", "whole_molecule": {"shortest_distances_Å": {"its O to the face's Co": 2.03}, "its_most_stretched_bond": "O–H, by 3%", "bader_charge_of_the_bound_molecule_e": -0.06, "binding_energy_eV": {"r²SCAN+rVV10": -0.87, "rev-vdW-DF2": -0.72, "optB88-vdW": -0.77, "spread": "0.15 eV (17%)"}, "vibrations": "calculated", "desorption": {"log10_prefactor_per_second_at_250_C": 16.5, "log10_rate_constant_per_second": {"r²SCAN+rVV10": [7.0, 8.9, 10.1], "rev-vdW-DF2": [8.8, 10.3, 11.3], "optB88-vdW": [8.2, 9.8, 10.9], "spread": [1.8, 1.4, 1.2]}}}, "fastest_reaction_by_r²SCAN+rVV10_at_250_C": {"equation": "AcOH → OAc* + H*, by O–H scission", "doubts": ["Some of these results are doubtful; see the notes after them."], "sort": "scission of its O–H bond", "lengths_at_its_top_Å": {"O–H, parting": 1.31}, "bader_charge_of_the_gas's_atoms_at_its_end_e": -1.03, "barrier_eV": {"r²SCAN+rVV10": 0.25, "rev-vdW-DF2": 0.47, "optB88-vdW": 0.5, "spread": "0.25 eV (100%)"}, "top_eV": {"r²SCAN+rVV10": -0.61, "rev-vdW-DF2": -0.25, "optB88-vdW": -0.26, "spread": "0.36 eV (59%)"}, "reaction_energy_eV": {"r²SCAN+rVV10": -1.79, "rev-vdW-DF2": -1.4, "optB88-vdW": -1.46, "spread": "0.39 eV (22%)"}, "vibrations": "calculated", "log10_prefactor_per_second_at_250_C": 12.6, "notes_on_the_results": {"doubts": ["Its reaction energy is that of a lower form of the product, to which no way was calculated."]}}, "log10_rate_of_the_fastest_reaction_per_site_per_second": {"r²SCAN+rVV10": [5.5, 5.5, 5.4], "rev-vdW-DF2": [5.2, 4.7, 4.2], "optB88-vdW": [5.3, 4.8, 4.3], "spread": [0.3, 0.8, 1.2]}, "other_reactions": [{"equation": "AcOH → C₂H₃O₂* + H*, by C–H scission", "doubts": ["Some of these results are doubtful; see the notes after them."], "r²SCAN+rVV10": {"reaction_energy_eV": -1.09}, "notes_on_the_results": {"doubts": ["Its reaction energy is that of a lower form of the product, to which no way was calculated."]}}]}, "SiO₂": {"cell": "1.45 nm², 101 atoms before the gas, 1×1 k-points and 540 eV", "whole_molecule": {"shortest_distances_Å": {"its O to the face's H": 1.74, "its H to the face's O": 1.82}, "bader_charge_of_the_bound_molecule_e": 0.03, "binding_energy_eV": {"r²SCAN+rVV10": -1.1, "rev-vdW-DF2": -1.05, "optB88-vdW": -1.18, "HSE06-D3(BJ)": -1.12, "ωB97M-V": -1.06, "spread": "0.13 eV (12%)"}, "vibrations": "calculated", "desorption": {"log10_prefactor_per_second_at_250_C": 17.8, "log10_rate_constant_per_second": {"r²SCAN+rVV10": [5.9, 8.2, 9.7], "rev-vdW-DF2": [6.5, 8.7, 10.1], "optB88-vdW": [4.9, 7.4, 9.0], "HSE06-D3(BJ)": [5.7, 8.0, 9.6], "ωB97M-V": [6.4, 8.6, 10.0], "spread": [1.3, 1.1]}}}, "fastest_reaction_by_r²SCAN+rVV10_at_250_C": {"equation": "OH* + AcOH → OAc* + H₂O", "sort": "condensation of its O–H with the face's O–H group", "lengths_at_its_top_Å": {"O–H, parting": 1.17, "Si–O, parting": 1.78, "H–O, forming": 1.22, "Si–O, forming": 1.84}, "barrier_eV": {"r²SCAN+rVV10": 1.08, "rev-vdW-DF2": 1.09, "optB88-vdW": 1.15, "HSE06-D3(BJ)": 1.16, "ωB97M-V": 1.15, "spread": "0.08 eV (7%)"}, "top_eV": {"r²SCAN+rVV10": -0.02, "rev-vdW-DF2": 0.04, "optB88-vdW": -0.04, "HSE06-D3(BJ)": 0.04, "ωB97M-V": 0.09, "spread": "0.13 eV"}, "reaction_energy_with_the_by_product_in_the_gas_eV": {"r²SCAN+rVV10": 0.02, "rev-vdW-DF2": 0.08, "optB88-vdW": -0.01, "HSE06-D3(BJ)": 0.03, "ωB97M-V": -0.02, "spread": "0.10 eV"}, "the_same_with_the_product_settled_to_a_lower_form_which_the_rates_do_not_use_eV": {"r²SCAN+rVV10": -0.14, "rev-vdW-DF2": -0.14, "optB88-vdW": -0.2, "HSE06-D3(BJ)": -0.17, "ωB97M-V": -0.16, "spread": "0.06 eV (43%)"}, "desorption_barrier_of_the_by_product_eV": {"r²SCAN+rVV10": 0.55, "rev-vdW-DF2": 0.53, "optB88-vdW": 0.59, "ωB97M-V": 0.48}, "vibrations": "calculated", "log10_prefactor_per_second_at_250_C": 12.2}, "log10_rate_of_the_fastest_reaction_per_site_per_second": {"r²SCAN+rVV10": [-0.1, 0.0, 0.0], "rev-vdW-DF2": [-0.7, -0.6, -0.6], "optB88-vdW": [-0.5, 0.1, 0.1], "HSE06-D3(BJ)": [-0.9, -0.6, -0.6], "ωB97M-V": [-1.3, -1.1, -0.9], "spread": [1.2, 1.2, 1.0]}, "other_reactions": [{"equation": "AcOH → OAc* + H*, by O–H scission, opening one of the face's Si–O bonds", "doubts": ["Its top is the highest structure on the lowest way through all that DFT's search calculated, and may be no true saddle.", "Some of these results are doubtful; see the notes after them."], "r²SCAN+rVV10": {"reaction_energy_eV": -0.92}, "notes_on_the_results": {"doubts": ["At 250 °C its product mostly falls back.", "Its top has no imaginary vibration among the atoms that were moved, so it's very flat, or needs more of the face to move."]}}]}}, "inhibitor_layers": {"Co(0001)": {"form": "a layer of C₂H₃O₂ from AcOH, held by O–Co bonds (AcOH → C₂H₃O₂* + ½ H₂)", "molecules_in_the_cell": 10, "molecules_per_nm2": 6.8, "height_Å": 4.5, "bonds_to_the_face": {"O–Co": {"for_each_molecule": 2.7, "mean_Å": 2.07}}, "share_of_the_face_hidden_from_above": 0.98, "widest_opening_from_above_Å": 0.8, "widest_opening_with_one_missing_Å": 2.3, "energy_of_adding_the_first_eV": {"r²SCAN+rVV10": -1.2, "rev-vdW-DF2": -0.88, "optB88-vdW": -0.98, "spread": "0.32 eV (27%)"}, "loss_by_heat": {"equation": "C₂H₃O₂* → C₂H₃O* + O*", "doubts": ["An acid's layer on a metal may also decompose by C–H scission, which wasn't searched, and so may go far sooner than this.", "Some of these results are doubtful; see the notes after them."], "top_eV": {"r²SCAN+rVV10": 1.26, "rev-vdW-DF2": 1.05, "optB88-vdW": 1.11, "spread": "0.21 eV (17%)"}, "reaction_energy_eV": {"r²SCAN+rVV10": 1.1, "rev-vdW-DF2": 0.98, "optB88-vdW": 1.02, "spread": "0.12 eV (11%)"}, "vibrations": "calculated and estimated", "log10_rate_of_crossing_its_top_per_molecule_per_second": {"r²SCAN+rVV10": [-1.2, 1.5, 3.4], "rev-vdW-DF2": [1.4, 3.6, 5.2], "optB88-vdW": [0.6, 3.0, 4.7], "spread": [2.6, 2.1, 1.8]}, "notes_on_the_results": {"doubts": ["By r²SCAN+rVV10 at 250 °C its product mostly falls back, so its rate of crossing is an upper limit on its decomposing by this path.", "In C₂H₃O₂* → C₂H₃O* + O* nothing was followed to the gas. Its products lie where the path ended, which may be far above their lowest places. So the molecule may decompose nearly as fast as it crosses that top."]}}}, "SiO₂": {"form": "a layer of C₂H₃O₂ from AcOH, held by O–Si bonds, in place of some of the face's OH (AcOH + OH* → C₂H₃O₂* + H₂O)", "molecules_in_the_cell": 5, "molecules_per_nm2": 3.4, "height_Å": 2.2, "bonds_to_the_face": {"O–Si": {"for_each_molecule": 1.0, "mean_Å": 1.65}}, "hydrogen_bonds": {"the face's O–H to its O": {"for_each_molecule": 0.2, "mean_Å": 1.73}}, "share_of_the_face_hidden_from_above": 0.6, "widest_opening_from_above_Å": 4.5, "widest_opening_with_one_missing_Å": 7.0, "face's_protons_left_in_the_cell": {"O–H": 1}, "energy_of_adding_the_first_eV": {"r²SCAN+rVV10": -0.14, "rev-vdW-DF2": -0.14, "optB88-vdW": -0.2, "HSE06-D3(BJ)": -0.17, "ωB97M-V": -0.16, "spread": "0.06 eV (43%)"}, "loss_by_heat": {"equation": "C₂H₃O₂* + H* → AcOH", "doubts": ["Some of these results are doubtful; see the notes after them."], "top_eV": {"r²SCAN+rVV10": 1.04, "rev-vdW-DF2": 0.92, "optB88-vdW": 0.96, "HSE06-D3(BJ)": 1.13, "ωB97M-V": 1.04, "spread": "0.21 eV (20%)"}, "reaction_energy_with_the_by_product_in_the_gas_eV": {"r²SCAN+rVV10": 1.58, "rev-vdW-DF2": 1.35, "optB88-vdW": 1.54, "HSE06-D3(BJ)": 1.57}, "vibrations": "calculated", "log10_rate_per_molecule_per_second": {"r²SCAN+rVV10": [0.2, 3.3, 5.2], "rev-vdW-DF2": [2.6, 4.8, 6.3], "optB88-vdW": [0.8, 3.9, 5.8], "HSE06-D3(BJ)": [0.0, 2.8, 4.6], "ωB97M-V": [0.0, 3.3, 5.2], "spread": [2.6, 2.0, 1.7]}, "notes_on_the_results": {"doubts": ["The step C₂H₃O₂* + H* → AcOH uses up a cell's 1 remaining acidic H, so by itself it can take at most 1 of its 5 molecules, and only thins the layer.", "The layer is crowded, in that its weakest molecule gains 0.3 eV less than a lone one in r²SCAN+rVV10. Any one molecule's loss can relieve that, so a fast loss may only thin the layer."]}}, "loss_by_H₂": {"equation": "C₂H₃O₂* + H₂ → AcOH + H*", "doubts": ["Some of these results are doubtful; see the notes after them."], "top_eV": {"r²SCAN+rVV10": 1.58, "rev-vdW-DF2": 1.58, "optB88-vdW": 1.64, "ωB97M-V": 1.76}, "reaction_energy_with_the_by_product_in_the_gas_eV": {"r²SCAN+rVV10": 1.15, "rev-vdW-DF2": 1.04, "optB88-vdW": 1.22, "HSE06-D3(BJ)": 1.04, "ωB97M-V": 1.14, "spread": "0.18 eV (16%)"}, "vibrations": "calculated", "log10_rate_per_molecule_per_second": {"r²SCAN+rVV10": [-16.6, -12.8, -10.3], "rev-vdW-DF2": [-16.5, -12.8, -10.2], "optB88-vdW": [-17.3, -13.4], "HSE06-D3(BJ)": [-16.8, -10.4], "ωB97M-V": [-18.7, -14.5, -11.7]}, "notes_on_the_results": {"doubts": ["The layer is crowded, in that its weakest molecule gains 0.3 eV less than a lone one in r²SCAN+rVV10. Any one molecule's loss can relieve that, so a fast loss may only thin the layer."]}}}}, "precursor_on_a_full_layer": {"Co(0001)": {"note": "These take the layer as given, though r²SCAN+rVV10 doesn't show it to stay at 250 or 350 °C.", "whole_molecule": {"shortest_distances_Å": {"its C to an inhibitor's H": 2.86}, "height_of_its_Co_above_the_undisturbed_layer's_highest_heavy_atom_Å": 4.5, "bader_charge_of_the_bound_molecule_e": 0.02, "binding_energy_eV": {"r²SCAN+rVV10": -0.35, "rev-vdW-DF2": -0.28, "optB88-vdW": -0.43, "spread": "0.15 eV (43%)"}, "vibrations": "estimated", "desorption": {"log10_rate_constant_per_second": {"r²SCAN+rVV10": ["at once", "at once", "at once"], "rev-vdW-DF2": ["at once", "at once", "at once"], "optB88-vdW": [12.7, "at once", "at once"]}}}, "fastest_reaction_by_r²SCAN+rVV10_at_250_C": {"equation": "CoCp₂ → C₁₀H₉Co* + H*, by C–H scission", "doubts": ["Some of these results are doubtful; see the notes after them."], "sort": "scission of one of its C–H bonds", "lengths_at_its_top_Å": {"C–H, parting": 1.72}, "reaction_energy_eV": {"r²SCAN+rVV10": 1.71, "rev-vdW-DF2": 1.8, "optB88-vdW": 1.64, "spread": "0.16 eV (9%)"}, "vibrations": "estimated", "log10_prefactor_per_second_at_250_C": 9.7, "notes_on_the_results": {"doubts": ["By r²SCAN+rVV10 at 250 °C its H could return within a second, so its rate holds only if that H is carried off.", "Its saddle wasn't followed down to the reactants and the products.", "The search moved inhibitors by up to 5.0 Å across the face, and the energies include that. No barrier to those moves was calculated, so the layer may block more than this shows."]}}, "log10_rate_of_the_fastest_reaction_per_site_per_second": {"r²SCAN+rVV10": [-30.0, -24.8, -21.3], "rev-vdW-DF2": [-29.9, -24.7, -21.2], "optB88-vdW": [-28.4, -23.5, -20.2], "spread": [1.3, 1.1]}}, "SiO₂": {"note": "These take the layer as given, though r²SCAN+rVV10 doesn't show it to stay at 150 or 250 or 350 °C.", "cell": "1.45 nm², with 126 atoms in the slab and its layer, 1×1 k-points and a cutoff of 540 eV", "whole_molecule": {"shortest_distances_Å": {"its H to an inhibitor's O": 2.39}, "height_of_its_Co_above_the_undisturbed_layer's_highest_heavy_atom_Å": 0.6, "bader_charge_of_the_bound_molecule_e": 0.03, "binding_energy_eV": {"r²SCAN+rVV10": -0.61, "optB88-vdW": -0.8, "HSE06-D3(BJ)": -0.64}, "vibrations": "estimated", "desorption": {"log10_prefactor_per_second_at_250_C": 16.2, "log10_rate_constant_per_second": {"r²SCAN+rVV10": [10.2, 11.4, 12.2], "rev-vdW-DF2": [11.1, 12.1, 12.7], "optB88-vdW": [8.0, 9.5, 10.6], "HSE06-D3(BJ)": [9.9, 11.1, 11.9], "spread": [3.1, 2.6, 2.1]}}}, "fastest_reaction_by_r²SCAN+rVV10_at_250_C": {"equation": "O–H* + CoCp₂ → O–Co(C₅H₅)* + CpH", "sort": "exchange of its C₅H₅ with the face's O–H", "lengths_at_its_top_Å": {"O–H, parting": 1.37, "H–C, forming": 1.31, "Co–O, forming": 3.84}, "reaction_energy_with_the_by_product_in_the_gas_eV": {"r²SCAN+rVV10": 0.97, "rev-vdW-DF2": 1.04, "optB88-vdW": 0.71, "HSE06-D3(BJ)": 0.83, "spread": "0.33 eV (34%)"}, "vibrations": "calculated and estimated", "log10_prefactor_per_second_at_250_C": 10.9}, "log10_rate_of_the_fastest_reaction_per_site_per_second": {"rev-vdW-DF2": [-12.2, -10.1, -8.7], "optB88-vdW": [-8.9, -7.4, -6.4], "HSE06-D3(BJ)": [-16.2, -13.4, -11.4]}}}, "precursor_on_a_layer_with_one_molecule_missing": {"Co(0001)": {"note": "These take the layer as given, though r²SCAN+rVV10 doesn't show it to stay at 250 or 350 °C.", "doubts": ["Some of these results are doubtful; see the notes after them."], "whole_molecule": {"shortest_distances_Å": {"its C to the face's Co": 2.43}, "height_of_its_Co_above_the_undisturbed_layer's_highest_heavy_atom_Å": 0.3, "bader_charge_of_the_bound_molecule_e": 0.18, "binding_energy_eV": {"r²SCAN+rVV10": -0.52, "rev-vdW-DF2": -0.7, "optB88-vdW": -0.91, "spread": "0.39 eV (75%)"}, "vibrations": "estimated", "desorption": {"log10_prefactor_per_second_at_250_C": 16.5, "log10_rate_constant_per_second": {"r²SCAN+rVV10": [11.6, 12.5, "at once"], "rev-vdW-DF2": [9.5, 11.7], "optB88-vdW": [7.0, 8.8, 10.0]}}}, "fastest_reaction_by_r²SCAN+rVV10_at_250_C": {"equation": "CoCp₂ → C₁₀H₉Co* + H*, by C–H scission", "doubts": ["Some of these results are doubtful; see the notes after them."], "sort": "scission of one of its C–H bonds", "lengths_at_its_top_Å": {"C–H, parting": 1.78}, "barrier_eV": {"r²SCAN+rVV10": 1.24, "rev-vdW-DF2": 1.11, "optB88-vdW": 1.3, "spread": "0.19 eV (15%)"}, "reaction_energy_eV": {"r²SCAN+rVV10": 0.29, "rev-vdW-DF2": 0.09, "optB88-vdW": 0.06, "spread": "0.23 eV (79%)"}, "vibrations": "estimated", "log10_prefactor_per_second_at_250_C": 9.6, "notes_on_the_results": {"doubts": ["By r²SCAN+rVV10 at 250 °C its H could return within a second, so its rate holds only if that H is carried off.", "The search moved inhibitors by up to 2.4 Å across the face, and the energies include that. No barrier to those moves was calculated, so the layer may block more than this shows."]}}, "log10_rate_of_the_fastest_reaction_per_site_per_second": {"r²SCAN+rVV10": [-10.7, -8.2], "rev-vdW-DF2": [-7.1, -6.3, -5.7], "optB88-vdW": [-6.9, -6.1, -5.6]}, "other_reactions": [{"equation": "[C₂H₃O₂]* + CoCp₂ → C₅H₅* + [C₂H₃O₂]Co(C₅H₅)*, where the inhibitor's group is in square brackets", "doubts": ["Some of these results are doubtful; see the notes after them."], "r²SCAN+rVV10": {"reaction_energy_eV": 0.22}, "notes_on_the_results": {"doubts": ["At 250 °C its product mostly falls back.", "Its saddle wasn't followed down to the reactants and the products."]}}], "notes_on_the_results": {"doubts": ["The search moved inhibitors by up to 2.4 Å across the face, and the energies include that. No barrier to those moves was calculated, so the layer may block more than this shows."]}}, "SiO₂": {"note": "These take the layer as given, though r²SCAN+rVV10 doesn't show it to stay at 150 or 250 or 350 °C.", "cell": "1.45 nm², with 121 atoms in the slab and its layer, 1×1 k-points and a cutoff of 540 eV", "whole_molecule": {"shortest_distances_Å": {"its H to the face's Si": 3.02}, "height_of_its_Co_above_the_undisturbed_layer's_highest_heavy_atom_Å": 0.1, "bader_charge_of_the_bound_molecule_e": 0.03, "binding_energy_eV": {"r²SCAN+rVV10": -0.61, "rev-vdW-DF2": -0.57, "optB88-vdW": -0.84, "HSE06-D3(BJ)": -0.67, "spread": "0.27 eV (44%)"}, "vibrations": "estimated", "desorption": {"log10_prefactor_per_second_at_250_C": 16.2, "log10_rate_constant_per_second": {"r²SCAN+rVV10": [10.2, 11.4, 12.1], "rev-vdW-DF2": [10.7, 11.8, 12.5], "optB88-vdW": [7.5, 10.3], "HSE06-D3(BJ)": [9.5, 11.6]}}}, "log10_rate_of_the_fastest_reaction_per_site_per_second": {"r²SCAN+rVV10": [-11.4, -9.5, -8.2], "rev-vdW-DF2": [-12.3, -10.2, -8.8], "optB88-vdW": [-7.8, -6.6, -5.7], "HSE06-D3(BJ)": [-10.9, -9.1, -7.8], "spread": [4.5, 3.6, 3.1]}}}, "comparison": {"about": "These are calculated steps on ideal slabs, and no forecast of whether or where a film grows, even where the methods agree. A rule that we built on such steps called 22 of 50 published cases of selective deposition rightly (44%), where always saying “no selectivity” gets 25. What follows comes from the same states as the rates above. The precursor's uptake is how often an empty site gains it for at least a second. Where the bound molecule stays that long, every collision is assumed to count, less any that a calculated saddle before that state turns back. Otherwise it's the collisions times the chance of its likeliest reaction that leaves its central atom there. It has a range where a product can fall back or carry that atom off, or where the whole molecule, if it ignored its neighbours, would fill most sites but leaves within a second, as the further step that uses that state up takes a second or no time. Where r²SCAN+rVV10 has a by-product leave within that second, its calculated exit is the further step, and gives no range. By our own criterion the inhibitor stays where a lone molecule takes the layer's form within 100 s at 100 Pa, and then can't return to the gas within a second. A form that loses an H to a metal, or an acidic one to a bare metallic nitride's N or a metal's adsorbed O (whose hop to the metal is assumed), stays instead unless it's over 0.2 eV uphill in free energy, with that H adsorbed or gone as H₂ at 0.1 Pa, and always where we lack the H's energy. The layer is then taken to be complete, unless heat removes one of its molecules, or takes one over the top of a scission on a metal (other than a β hydrogen's), within a second, which may only thin it, and the precursor then has no rate. Nor has it where a form that wouldn't last crosses such a top, or loses one of two fragments other than H, sooner than it returns to the gas. Otherwise, where no form stays the surface is taken to be clean, though a few molecules may still break there, and where only another form does, whose layer wasn't calculated, the precursor has no rate. A layer is full by our own cut-off on what a further molecule gains, and a missing molecule's site is as it was before the inhibitor came. Further bonds, cross-links and reactions of a molecule's leftover ligands are left out, and only a few sorts of loss were searched. A form that has given off a by-product is assumed not to return, though on a hydroxylated oxide it might, by taking a neighbouring OH's proton.", "the_inhibitor's_fate": {"Co(0001)": {"note": "These leave out a possible way of decomposing, which wasn't searched.", "r²SCAN+rVV10": ["stays", "thins or decomposes", "thins or decomposes"], "rev-vdW-DF2": ["may decompose", "thins or decomposes", "thins or decomposes"], "optB88-vdW": ["may decompose", "thins or decomposes", "thins or decomposes"]}, "SiO₂": {"r²SCAN+rVV10": ["is thinned by heat", "is thinned by heat", "is thinned by heat"], "rev-vdW-DF2": ["is thinned by heat", "is thinned by heat", "is thinned by heat"], "optB88-vdW": ["is thinned by heat", "is thinned by heat", "is thinned by heat"], "HSE06-D3(BJ)": ["stays", "is thinned by heat", "is thinned by heat"], "ωB97M-V": ["is thinned by heat", "is thinned by heat", "is thinned by heat"]}}, "log10_of_the_precursor's_uptake_on_Co(0001)_over_that_on_SiO₂": {"without the inhibitor": {"r²SCAN+rVV10": [5.8, 5.3, 5.2], "rev-vdW-DF2": [11.5, 9.1, 7.5], "optB88-vdW": [7.1, 5.6, 4.6], "spread": [5.7, 3.8, 2.9]}}, "at_250_C": {"the inhibitor": "By r²SCAN+rVV10, on Co(0001) the inhibitor thins or decomposes, and on SiO₂ it is thinned by heat. On Co(0001) heat breaks up a better-held molecule of the layer in very roughly 10^-2 s (C₂H₃O₂* → C₂H₃O* + O*, +1.1 eV), though its fragments may rejoin. What that leaves can differ from the calculated gap. On SiO₂ heat removes a better-held molecule of the layer in about 10^-3 s (C₂H₃O₂* + H* → AcOH, +1.6 eV), but that uses up the acidic H, and so only thins it. What that leaves can differ from the calculated gap.", "without the inhibitor": "By r²SCAN+rVV10, on Co(0001) the precursor binds by 1.9 eV and stays, and is assumed to be taken up at every collision, which is an upper limit, as any barrier on its way in is left out. On Co(0001) its bound state already has a bond far longer than in the gas, and so is partly reacted. On SiO₂ the precursor is taken up by reacting (O–H* + CoCp₂ → O–Co(C₅H₅)* + CpH), at about 10^-1 s⁻¹. Its calculated uptake is at least tenfold faster on Co(0001) by all 3 methods."}}}